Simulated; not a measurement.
{"step": "CCCCC* → CCCC* + C*", "face": "γ-TiAl(110)", "about": "Part of a survey of atoms and small clusters of C, B, Si and P, some with N or O, which a precursor or co-reactant might leave in the thermal atomic layer deposition of TiAl on itself. The slab was cut from the crystal at rev-vdW-DF2's lattice (a = 2.808, c = 4.064 Å), and is 8.4 Å thick, with its lowest 57% of atoms held and Al outermost. Its indices are those of the usual four-atom cell, whose a is √2 times that one. In rev-vdW-DF2 it had the lowest surface energy, by only 1 to 3%, of 8 endings of 5 low-index faces that aren't polar, each in its smallest cell, at chemical potentials midway between those of the film's equilibria with its two neighbouring solids. In rev-vdW-DF2's tests of this slab with Cl, CO and an adatom, a finer k-mesh than the energies' moved an energy of adsorption by up to 0.02 eV (1.3%), a wider cell (where the site was the same) by 0.02 eV (1.4%), and more held layers by 0.09 eV (6.0%), where the percentages are of those energies' mean size. The film is taken to be this form of the crystal, though it may grow in another, or be amorphous. The clean slab has no moment in rev-vdW-DF2, but r²SCAN+rVV10 has a magnetic state that is 5 meV an atom lower, which isn't used.", "method": "Plane-wave PAW DFT in our DFT code. rev-vdW-DF2 made the structures and vibrations, from starts that learned potentials proposed, and r²SCAN+rVV10, optB88-vdW and RPBE are single points on those structures. optB88-vdW is close kin to rev-vdW-DF2, so their agreement shows little, and RPBE has no dispersion, so it binds large fragments too weakly. A star marks what is adsorbed. Each fragment is alone in its cell on a clean face, where a film that grows is crowded and rough. Energies are electronic, with no zero-point energy unless they say so. The slab is Al48Ti36, with its lowest 48 atoms held, in a cell of 1.37 nm² by 22.5 Å, with a dipole correction. Its k-mesh is 2×2 shifted for structures and 3×3 for energies, which are extrapolated from a Gaussian smearing of 0.2 eV. Each energy had a search for lower electronic states. rev-vdW-DF2's also tested for a magnet, and the other methods have spin only where it found one. Wavenumbers are with the slab held still, so by the reduced mass the stretch of a bond to one of its atoms is too low, by up to about half where that atom is much the lighter. Reactants and products are each at their lowest found, and apart, from runs that aren't among those timed here. Atoms count as bonded within 1.22 times the sum of their covalent radii plus 0.1 Å, and hollows of different stacking aren't told apart.", "search": "The learned potential PET-MAD began 18 scans and 40 guesses with the bonds half made, and refined the lowest, which it also tried at 24 other places. Another learned potential climbed from 32 copies of the lowest tops. DFT tried 2 of the lowest paths, and a lower one may exist. Moves between sites and conformers are taken to be faster than the step. One calculator jumped between all these structures, which is the likely cause of any warning on its trajectory's energy.", "known_errors": ["Against 15 barriers of small molecules on Ru, Rh, Ir and NiAl, derived from measurements (three are those of functionals that match molecular beams, one of them RPBE), the mean absolute error was 0.41 eV (46% of the mean size) in rev-vdW-DF2, 0.50 (55%) in r²SCAN+rVV10, 0.35 (39%) in optB88-vdW and 0.16 (18%) in RPBE. On average rev-vdW-DF2 put the 7 from the gas 0.56 eV (77%) too low, the 5 splittings on the surface 0.29 eV (31%) too low and the 3 recombinations 0.28 eV (22%) too high. In rev-vdW-DF2, 29 differences between them of over 0.2 eV (0.87 on average) were 58% off, and 86% had the right sign. So rev-vdW-DF2 missed our pass mark (0.2 eV and 25%, with differences under 50% off and 85% right in sign). RPBE met it. Trends between faces are barely tested. No measured case had a halogen, a precursor or a large ligand, or was on Mo or a silicide.", "No measured case had B, Si, P, a bare cluster or a C–C scission, and the error in an energy of formation grows with each atom.", "A random 162 steps were searched again on PET-MAD alone, about three times as hard and from another seed. In rev-vdW-DF2 its top was over 0.1 eV lower (about 14% of a typical barrier) in 24, and that much higher in 11. Only 10 of the lower ones were converged saddles that lead to the products, and those were at most 0.5 eV lower.", "As a test of the program alone, VASP made r²SCAN+rVV10 single points on the same structures for 1099 steps of smaller fragments without spin. Its barriers differed from our DFT code's by a mean 0.004 eV (0.6% of their mean size), and by at most 0.03."], "outcome": "The top is a saddle that was converged on DFT's forces, with a negative curvature along its mode. DFT relaxations from its two sides gave the structures before and after it. Those could stop at 0.05 eV/Å, so either may be a shelf and no true minimum.", "top_above_the_reactants_eV": {"rev-vdW-DF2": 1.77, "r²SCAN+rVV10": 1.85, "optB88-vdW": 1.7, "RPBE": 1.84, "range": "0.15 eV, 8% of their mean size (0.15 eV without RPBE)"}, "reaction_energy_eV": {"rev-vdW-DF2": 0.45, "r²SCAN+rVV10": 0.43, "optB88-vdW": 0.32, "RPBE": 0.53, "range": "0.21 eV, 49% of their mean size (0.13 eV without RPBE)", "signs": "agree"}, "rates": {"about": "By transition-state theory, at kT/h over the highest in free energy of the top and the two sides, with no tunnelling, diffusion or count of equivalent paths. Where two fragments meet, a constant is per site, and is to be multiplied by both coverages. The adsorbate's atoms vibrate harmonically on a rigid slab, with imaginary modes and those under 50 cm⁻¹ raised to that, which understates the entropy of what is loosely bound.", "°C": [200, 300, 400], "forward": {"rev-vdW-DF2_zero_point_change_to_the_top_eV": -0.07, "rev-vdW-DF2_prefactor_over_the_top_at_300_°C_per_s": "1.3e+13", "log10_rate_constant_per_s": {"rev-vdW-DF2": [-5.1, -1.8, 0.5], "r²SCAN+rVV10": [-5.9, -2.5, -0.2], "optB88-vdW": [-4.4, -1.3, 0.9], "RPBE": [-5.8, -2.4, -0.1], "range": [1.5, 1.2, 1.1], "range_without_RPBE": [1.5, 1.2, 1.1]}}, "backward": {"rev-vdW-DF2_zero_point_change_to_the_top_eV": -0.07, "rev-vdW-DF2_prefactor_over_the_top_at_300_°C_per_s": "1.4e+13", "log10_rate_constant_per_s": {"rev-vdW-DF2": [-0.2, 2.2, 3.9], "r²SCAN+rVV10": [-1.3, 1.3, 3.1], "optB88-vdW": [-0.9, 1.6, 3.4], "RPBE": [-0.1, 2.2, 3.9], "range": [1.2, 0.9, 0.8], "range_without_RPBE": [1.1, 0.9, 0.8]}}}, "in_rev-vdW-DF2": {"apart": {"CCCCC*": "C to 2 Al and 2 Ti (×3); C to 2 Al and 1 Ti (×2)", "C*": "C to 2 Al and 2 Ti", "CCCC*": "C to 2 Al and 2 Ti (×2); C to 1 Al and 1 Ti (×2)"}, "along_the_path": {"before": {"eV_against_the_top_on_the_structures_mesh": -1.79, "parting_C4–C5_Å": 1.42, "bonded": "C to 2 Al and 2 Ti (×3); C to 2 Al and 1 Ti (×2)"}, "top": {"eV_against_the_top_on_the_structures_mesh": 0.0, "parting_C4–C5_Å": 2.31, "bonded": "C to 2 Al and 2 Ti (×3); C to 2 Al and 1 Ti (×2)"}, "after": {"eV_against_the_top_on_the_structures_mesh": -0.18, "parting_C4–C5_Å": 2.71, "bonded": "C to 2 Al and 2 Ti (×2); C to 2 Al and 1 Ti (×2); C to 1 Al and 2 Ti"}}, "at_the_top": {"bonds_to_the_slab_Å": {"C1–Al(s)": [2.09, 2.12], "C1–Ti(s)": [2.09, 2.16], "C2–Al(s)": [2.16, 2.22], "C2–Ti(s)": [2.24], "C3–Ti(s)": [2.27, 2.4], "C3–Al(s)": [2.28, 2.29], "C4–Al(s)": [1.98, 2.0], "C4–Ti(s)": [2.19], "C5–Ti(s)": [1.93, 2.11], "C5–Al(s)": [1.95, 2.1]}, "own_bonds_Å": {"C1–C2": 1.42, "C2–C3": 1.46, "C3–C4": 1.42}, "bader_charge_e": -6.54, "bader_charges_e": {"C1": -1.52, "C2": -0.95, "C3": -0.79, "C4": -1.35, "C5": -1.93}, "work_function_eV": {"clean": 4.29, "with_it": 4.31}, "d_band_centre_of_the_bonded_atoms_when_clean_eV": 1.13, "largest_move_of_a_slab_atom_Å": 0.49, "wavenumbers_cm-1": "164 246 315 349 378 381 415 480 484 518 593 650 855 1137 1247", "structure_Å": "C1 0.00 0.00 0.24; C2 -0.59 -1.21 0.67; C3 -0.16 -2.59 0.52; C4 -0.98 -3.74 0.67; C5 0.20 -5.63 0.05; Ti(s) 0.01 -1.28 -1.49; Ti(s) 0.01 1.52 -1.20; Al(s) -2.11 0.23 0.13; Al(s) 2.08 0.17 0.09; Al(s) -2.41 -2.42 0.22; Ti(s) 0.00 -4.00 -1.26; Al(s) 2.09 -2.64 0.07; Al(s) -1.88 -5.46 0.24; Ti(s) -0.10 -6.94 -1.33; Al(s) 2.15 -5.49 0.13"}}, "doubts": ["Some of these results are doubtful; see the notes after them."], "notes_on_the_results": {"doubts": ["On a rigid slab the saddle has no imaginary mode, so its lowest one is left out of the rates."]}, "run_times": ["a search for a fragment's poses with the learned potential PET-MAD (89 atoms): 501 s on 16 vCPUs (AMD EPYC).", "a search for a step's saddles with the learned potential PET-MAD (89 atoms): 841 s on 16 vCPUs (AMD EPYC).", "rev-vdW-DF2 search for a saddle and its ends in our DFT code, with the learned potential PET-MAD choosing the steps (89 atoms): 491 s on 16 vCPUs (AMD EPYC).", "rev-vdW-DF2 relaxation of a slab in our DFT code (84 atoms): 24 s on 16 vCPUs (AMD EPYC).", "rev-vdW-DF2 single point on a slab in our DFT code, with a search for lower electronic states, 3 runs (84 to 89 atoms): 16 to 834 s each on 16 vCPUs (AMD EPYC, Intel Xeon).", "r²SCAN+rVV10 single point on a slab in our DFT code, with a search for lower electronic states, 2 runs (84 to 89 atoms): 80 to 382 s each on 16 vCPUs (AMD EPYC, Intel Xeon).", "optB88-vdW single point on a slab in our DFT code, with a search for lower electronic states, 2 runs (84 to 89 atoms): 35 to 92 s each on 16 vCPUs (AMD EPYC, Intel Xeon).", "RPBE single point on a slab in our DFT code, with a search for lower electronic states, 2 runs (84 to 89 atoms): 23 to 70 s each on 16 vCPUs (AMD EPYC, Intel Xeon).", "searches for saddles and their ends with a learned potential, and not DFT (89 atoms): 16 s on one shared H100.", "rev-vdW-DF2 force constants of an adsorbate by finite differences in our DFT code (89 atoms): 412 s on 16 vCPUs (AMD EPYC)."]}